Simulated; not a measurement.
{"formula": "CoNi2PdN", "space_group": "P4/mmm", "property": "magnetic ground state among collinear orders", "method": {"name": "r²SCAN", "program": "dft", "known_error": "On metals of V to Ni other than oxides and halides in our tests, it told rightly whether a magnet has a net moment or is an antiferromagnet in 82 of 96, made strong magnets' net moments 14% too large on average, and gave moments to 13 of 22 that have no magnetic order. Its competing phases and elements may have used any of our builds. Put on one zero, their energies agreed within 0.13 meV per atom in nine of ten, but about one magnetic run in fifty ended in another state."}, "notes": ["The moments are spins alone, and a site's is that within a sphere whose radius is about 0.4 of its atom's shortest bond.", "Moments that are too large can reverse the polarisation's sign, as they do in iron.", "In our tests r²SCAN made most magnetic metals' net moments too large, a few by over half. A weak moment can be several times too large, and even a large one may not be real."], "caution": "Some of these results are doubtful; see the notes after them.", "structure": {"cell": {"a": 3.796, "c": 3.741}, "sites": [["Co", "1a", 0, 0, 0], ["Ni", "2e", 0, 0.5, 0.5], ["Pd", "1c", 0.5, 0.5, 0], ["N", "1b", 0, 0, 0.5]], "relaxed_in": "r²SCAN", "starting_structure": "a calculated one from the Alexandria database"}, "values": {"magnetic_order": "ferromagnetic", "kind_of_order_is_decided_in_this_method": true, "net_moment_μB_per_formula_unit": 3.33, "magnetisation_T": 0.72, "site_moments_μB": {"Co": 1.83, "Ni": 0.56, "Pd": 0.24, "N": 0.1}, "spin_polarisation_at_fermi_level_percent": -73, "list_of_orders": [{"order": "parallel spins", "energy_meV_per_magnetic_atom": 0}, {"order": "spins opposed in none of the Co–Co pairs at 3.74 Å and 1/4 at 3.80 Å", "energy_meV_per_magnetic_atom": 20}, {"order": "parallel spins with another filling of the orbitals", "energy_meV_per_magnetic_atom": 21}, {"order": "spins opposed in none of the Co–Co pairs at 3.74 Å and half at 3.80 Å", "energy_meV_per_magnetic_atom": 33}, {"order": "spins opposed in all of the Co–Co pairs at 3.74 Å and half at 3.80 Å", "energy_meV_per_magnetic_atom": 34}]}, "ground_state": {"method": "r²SCAN", "program": "dft", "energy_above_hull_meV_per_atom": 1}, "notes_on_the_results": {"notes": ["By their coarse meshes of k-points, the list's energies can be several meV off.", "The polarisation is averaged over about 0.1 eV, and is negative since it favours the minority spin.", "The pairs that N bridges at over 140° are Co–N–Co at 3.74 Å (180°); and Ni–N–Ni at 3.80 Å (180°).", "This is the lowest state found from nine collinear starts. The list's distances and energies, per Co or Ni atom, are from rougher runs with fewer k-points, on the structure relaxed from parallel spins. With the two compared states relaxed and with the full k-points, the best other state of short period (spins opposed in none of the pairs at 3.74 Å and half at 3.80 Å) lies 30 meV per Co or Ni atom higher. An order that turns over less often, as with two layers up and two down, or unevenly, as with one spin in four, lies closer to parallel spins, at +20 meV per Co or Ni atom in the rougher runs, but isn't counted as the best other state. The list leaves out further states, from +42 up."]}}